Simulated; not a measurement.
{"formula": "Ra2EuMoO6", "space_group": "Fm-3m", "property": "magnetic ground state among collinear orders", "method": {"name": "r²SCAN", "program": "dft", "known_error": "On compounds whose moments are Eu's in our tests, it told rightly whether a magnet has a net moment or is an antiferromagnet in 40 of 65, gave a net moment to 25 of the 51 antiferromagnets, and gave moments to all 6 that have no magnetic order."}, "notes": ["The moments are spins alone, and a site's is that within a sphere whose radius is about 0.4 of its atom's shortest bond.", "The values with spin–orbit coupling rest on a further run, with no atom moved and the spins started along c. All the others leave it out.", "The polarisation is averaged over about 0.1 eV.", "Nearly all the compounds of Ra from which the hull is built are copies of like elements' compounds, so a missing competing phase is likelier than usual.", "r²SCAN can make the volume of a compound of divalent Eu 5% too small. It also binds trivalent Eu too weakly, by about 0.6 eV for each Eu atom beyond its usual error, in our test against measurement.", "r²SCAN can choose the wrong magnetic order in a metal."], "caution": "Some of these results are doubtful; see the notes after them.", "values": {"magnetic_order": "ferromagnetic", "kind_of_order_is_decided_in_this_method": true, "net_moment_μB_per_formula_unit": 7.0, "magnetisation_T": 0.51, "site_moments_μB": {"Eu": 6.33, "Mo": 0.27}, "spin_polarisation_at_fermi_level_percent": 100, "whole_band_gap_of_the_insulating_spin_eV": 2.87, "with_spin_orbit": {"sizes_of_spin_moments_μB": {"Eu": 6.29, "Mo": 0.27}, "net_spin_moment_μB_per_formula_unit": 6.97}, "without_it_on_the_same_k_points": {"sizes_of_spin_moments_μB": {"Eu": 6.33, "Mo": 0.27}, "net_spin_moment_μB_per_formula_unit": 7.0}, "list_of_orders": [{"order": "parallel spins", "energy_meV_per_magnetic_atom": 0}, {"order": "spins opposed in 1/4 of the Eu–Eu pairs at 6.08 Å", "energy_meV_per_magnetic_atom": 18.5}, {"order": "spins opposed in 2/3 of the Eu–Eu pairs at 6.08 Å", "energy_meV_per_magnetic_atom": 25}, {"order": "spins opposed in half of the Eu–Eu pairs at 6.08 Å", "energy_meV_per_magnetic_atom": 38}]}, "structure": {"cell": {"a": 8.602}, "sites": [["Ra", "8c", 0.25, 0.25, 0.25], ["Eu", "4a", 0, 0, 0], ["Mo", "4b", 0.5, 0.5, 0.5], ["O", "24e", 0.2735, 0, 0]], "relaxed_in": "r²SCAN", "starting_structure": "a guess, made by putting other elements into another crystal's structure, with its cell estimated from like compounds, by learned potentials and a fit to DFT's volumes"}, "ground_state": {"method": "r²SCAN", "program": "dft", "energy_above_hull_meV_per_atom": 0}, "notes_on_the_results": {"notes": ["By their coarse meshes of k-points, the list's energies can be several meV off.", "The crystal's relaxation began in space group P-1 with 10 atoms in the primitive cell, and ended within 0.03 Å of the higher symmetry of space group Fm-3m.", "One compound that might be among its lowest competing phases, Ra₃Eu₄O₉ (structure by analogy, space group R3, with 16 atoms in its primitive cell), went uncalculated, so the energy above the hull may be too low.", "Its Eu has a moment of about 6 μB, which marks it as trivalent, or nearly so. The real trivalent ion has no moment in its ground state, since its orbital moment, which is left out here, cancels its spin. r²SCAN also puts its one empty majority-spin 4f level at or just above the Fermi level, which closes any real gap or makes it far too narrow.", "This is the lowest state found from four collinear starts. The list's distances and energies, per Eu, are from rougher runs with fewer k-points, on the structure relaxed from parallel spins. With the two compared states relaxed and with the full k-points, the best other state of short period (spins opposed in 2/3 of the pairs at 6.08 Å) lies 28 meV per Eu higher. An order that turns over less often, as with two layers up and two down, or unevenly, as with one spin in four, lies closer to parallel spins, at +20 meV per Eu with the full k-points, but isn't counted as the best other state.", "It is a half-metal, with its gap in the minority spin. r²SCAN puts europium's filled 4f states too high, which often closes a gap, and then makes its magnetic order and spin polarisation unreliable. In that functional the crystal's electrons nearly fill whole bands, so the real one may well be a semiconductor."]}}